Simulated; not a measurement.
{"series": "Defects between the atoms in α-Ga2O3, at a charge of +2, as scatterers of heat", "what_changes": "the guest", "about": "These values are gathered from the members' own records, and the series may have further members that aren't given here. A pair of members is compared in the methods that have both. The methods disagree on it if two put it in opposite orders, each by more than any stated margin, and it's otherwise too close to tell if one is within that margin. Signs are counted likewise. A percentage is null where the mean size is within the margin. Agreement between methods doesn't show that they're right.", "quantities": [{"quantity": "the thermal resistivity that 1e20 defects per cm³ add at 300 K, in m K/kW", "methods_and_checks": ["Each value is from VASP's force constants in that method, our T-matrix for one defect, and phono3py's Boltzmann equation, with our own sum over the three lowest branches. HSE06 and PBEsol take part of their force constants from r²SCAN, so the three aren't independent. Scattering by free carriers is left out, and for dopants that give them the measured added resistivity is typically four times r²SCAN's. For other impurities r²SCAN's is typically off by a factor of 1.6, either way. Both missed our pass mark of 1.5. Defects nearly always lower the conductivity, so the tally of signs says little here."], "members": [{"member": "Mg", "r²SCAN": 13.4, "HSE06": 15.0, "PBEsol": 15.4}, {"member": "Fe", "r²SCAN": 19.2, "HSE06": 19.4, "PBEsol": 21.4}, {"member": "Ni", "r²SCAN": 13.6, "HSE06": 15.2, "PBEsol": 15.4}, {"member": "Zn", "r²SCAN": 15.0, "HSE06": 16.4, "PBEsol": 16.8}], "agreement": {"all methods": {"on_each_member's_sign": {"agree": 4, "disagree": 0}, "on_each_pair's_order": {"agree": 5, "disagree": 0, "too_close_to_tell": 1}}, "HSE06 against r²SCAN": {"on_each_member's_sign": {"agree": 4, "disagree": 0}, "on_each_pair's_order": {"agree": 6, "disagree": 0}, "mean_difference": 1.2, "mean_absolute_difference_as_percent_of_the_mean_size": 7.8, "mean_absolute_difference_in_changes_between_members_as_percent_of_their_mean_size": 23.4}, "PBEsol against r²SCAN": {"on_each_member's_sign": {"agree": 4, "disagree": 0}, "on_each_pair's_order": {"agree": 5, "disagree": 0, "too_close_to_tell": 1}, "mean_difference": 1.95, "mean_absolute_difference_as_percent_of_the_mean_size": 12.7, "mean_absolute_difference_in_changes_between_members_as_percent_of_their_mean_size": 7.4}}}, {"quantity": "the fall in the conductivity, as a mean over directions, at 300 K with 1e20 defects per cm³, in per cent", "methods_and_checks": ["Each value is from VASP's force constants in that method, our T-matrix for one defect, and phono3py's Boltzmann equation, with our own sum over the three lowest branches. HSE06 and PBEsol take part of their force constants from r²SCAN, so the three aren't independent. Scattering by free carriers is left out, and for dopants that give them the measured added resistivity is typically four times r²SCAN's. For other impurities r²SCAN's is typically off by a factor of 1.6, either way. Both missed our pass mark of 1.5. Defects nearly always lower the conductivity, so the tally of signs says little here."], "members": [{"member": "Mg", "r²SCAN": 17.8, "HSE06": 17.9, "PBEsol": 18.8}, {"member": "Fe", "r²SCAN": 23.7, "HSE06": 22.0, "PBEsol": 24.4}, {"member": "Ni", "r²SCAN": 18.1, "HSE06": 18.1, "PBEsol": 18.9}, {"member": "Zn", "r²SCAN": 19.6, "HSE06": 19.3, "PBEsol": 20.2}], "agreement": {"margin": 1.0, "all methods": {"on_each_member's_sign": {"agree": 4, "disagree": 0}, "on_each_pair's_order": {"agree": 5, "disagree": 0, "too_close_to_tell": 1}}, "HSE06 against r²SCAN": {"on_each_member's_sign": {"agree": 4, "disagree": 0}, "on_each_pair's_order": {"agree": 5, "disagree": 0, "too_close_to_tell": 1}, "mean_difference": -0.475, "mean_absolute_difference_as_percent_of_the_mean_size": 2.7, "mean_absolute_difference_in_changes_between_members_as_percent_of_their_mean_size": 29.7}, "PBEsol against r²SCAN": {"on_each_member's_sign": {"agree": 4, "disagree": 0}, "on_each_pair's_order": {"agree": 5, "disagree": 0, "too_close_to_tell": 1}, "mean_difference": 0.775, "mean_absolute_difference_as_percent_of_the_mean_size": 3.9, "mean_absolute_difference_in_changes_between_members_as_percent_of_their_mean_size": 6.8}}}]}